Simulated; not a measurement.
{"formula": "CaLaIn2", "space_group": "P4/mmm", "property": "Bader charges", "method": {"name": "r²SCAN, with Bader's analysis of the density", "program": "our DFT code", "known_error": "In our tests on over 100 crystals, our DFT code's and VASP's mean charges of an element differed by 0.01 e in the median, and by about 0.3 e at most, in perchlorates, where our DFT code's match a calculation with all the electrons."}, "notes": ["A Bader charge is not an oxidation state: in a salt it's usually smaller, and in an alloy it also counts how the atoms share the space.", "Our own script averages the atoms' charges, and gives any maximum of the density on a bond between two like atoms of a non-metal or metalloid to those atoms.", "Electrons between the atoms, as in an electride, count as an atom's unless the density has a maximum there."], "structure": {"cell": {"a": 5.48, "c": 4.001}, "sites": [["Ca", "1a", 0, 0, 0], ["La", "1c", 0.5, 0.5, 0], ["In", "2e", 0, 0.5, 0.5]], "relaxed_in": "r²SCAN", "starting_structure": "a calculated one from the Alexandria database"}, "values": {"mean_charges_e": {"Ca": 1.32, "La": 1.22, "In": -1.27}, "mean_basin_volumes_Å3": {"Ca": 16.0, "La": 26.2, "In": 39.0}}, "ground_state": {"method": "r²SCAN", "program": "our DFT code", "energy_above_hull_meV_per_atom": 19, "magnetic_order": "none"}, "notes_on_the_results": {"notes": ["The remaining notes are on the crystal's structure and ground state.", "Another structure of this formula, one built by analogy with a form of CaCeIn₂, in space group Fm-3m, lies 12 meV per atom below the crystal."]}, "run_times": {"this_property": ["Our DFT code, r²SCAN single point with Bader charges (4 atoms, 1,764 k-points): 24 s on 4 vCPUs (Intel Xeon)."]}}